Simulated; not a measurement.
{"formula": "Be2ZnH6", "space_group": "Ibam", "property": "effective masses", "method": {"name": "r²SCAN without spin–orbit coupling or phonons, as the bare bands' conductivity masses, averaged over each edge's carriers at 300 K", "program": "The DFT code and BoltzTraP2 26.3.1", "known_error": "In our tests against HSE06 with spin–orbit coupling, r²SCAN's mean masses were 8% off for the electrons of 12 semiconductors and 13% off for the holes of nine, which were mostly too light."}, "notes": ["A carrier's mass is the harmonic mean over directions.", "The distance to the next band is the least at one k-point, among the states within 0.1 eV of the edge.", "Coordinates of k are in the reciprocal axes of the conventional cell.", "The remaining notes are on the crystal's structure and ground state.", "The gap in r²SCAN is typically 20 to 30% too narrow, by our tests."], "values": {"electron_mass_mₑ": 0.58, "electron_masses_by_direction_mₑ": {"along a": 0.32, "along c": 0.73, "along b": 1.4}, "electron_density_of_states_mass_mₑ": 0.67, "effective_density_of_conduction_states_at_300_K_per_cm3": 1.4e+19, "conduction_bottom_at": "zone-boundary point k = (0, 1, 0)", "distance_to_the_next_conduction_band_eV": 0.61, "hole_mass_mₑ": 1.5, "hole_masses_by_direction_mₑ": {"along a": 0.77, "along b": 2.8, "along c": 3.0}, "hole_density_of_states_mass_mₑ": 2.9, "effective_density_of_valence_states_at_300_K_per_cm3": 1.3e+20, "valence_top_at": "near k = (0, 0, 0.28)", "distance_to_the_next_valence_band_eV": 0.14}, "structure": {"cell": {"a": 4.137, "b": 9.422, "c": 8.192}, "sites": [["Be", "8j", 0.1463, 0.1735, 0], ["Zn", "4a", 0, 0, 0.25], ["H", "8j", 0.1989, 0.8094, 0], ["H", "16k", 0.2479, 0.4025, 0.3567]], "relaxed_in": "r²SCAN", "starting_structure": "a calculated one from the Alexandria database"}, "ground_state": {"method": "r²SCAN", "program": "dft", "energy_above_hull_meV_per_atom": 31, "magnetic_order": "none"}, "run_times": {"this_property": ["r²SCAN single point with band energies, 6 runs (18 atoms, 72 k-points): from 3 s (bands at 276 k-points) to 8 s (bands at 245 k-points) on 16 vCPUs, summing to 33 s.", "r²SCAN single point with band energies (18 atoms, 72 k-points, bands at 1 k-point): 6 s on 4 vCPUs (Intel Xeon).", "BoltzTraP2, band interpolation and Boltzmann transport (18 atoms, 6 bands, 664 irreducible k-points): 40 s on 4 vCPUs (AMD EPYC).", "Together these used 12 vCPU-minutes."]}}